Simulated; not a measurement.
{"formula": "Sn4Te3S", "space_group": "Pmn2_1", "property": "refractive index and optical absorption", "method": {"name": "r²SCAN with spin–orbit coupling, by independent particles, with the shift that would give HSE06's gap without the coupling, and without excitons, local fields or phonons", "program": "dft"}, "notes": ["Optical spectrum by independent particles, in the DFT code with r²SCAN and spin–orbit coupling, on the structure that r²SCAN+rVV10 relaxed, without excitons, local fields or phonons. Each transition is smeared by 0.1 eV, which limits how well an onset is placed.", "The remaining notes are on the crystal's structure and ground state.", "The ground state's two gaps alone don't show whether spin–orbit coupling has inverted the bands."], "caution": "Some of these results are doubtful; see the notes after them.", "structure": {"cell": {"a": 12.424, "b": 6.296, "c": 6.294}, "sites": [["Sn", "2a", 0, 0.2056, 0], ["Sn", "2a", 0, 0.7651, 0.4508], ["Sn", "4b", 0.2412, 0.7493, 0.9994], ["Te", "2a", 0, 0.2493, 0.5093], ["Te", "4b", 0.2498, 0.7504, 0.507], ["S", "2a", 0, 0.7854, 0.03]], "relaxed_in": "r²SCAN+rVV10", "starting_structure": "a calculated one from the Alexandria database"}, "values": {"refractive_index_at_589_nm": null, "onset_of_direct_absorption_at_1_per_μm_eV": null}, "ground_state": {"method": "r²SCAN+rVV10", "program": "dft", "energy_above_hull_meV_per_atom": 48, "magnetic_order": "none"}, "notes_on_the_results": {"notes": ["Since the unshifted direct gap with the coupling is so narrow, none of the figures in these notes is given as a value.", "Every transition is moved up by 0.07 eV, which without the coupling would make the least direct gap 0.29 eV, as in HSE06. The coupling narrows r²SCAN's least direct gap by 0.09 eV, to 0.13 eV, which the shift makes 0.20 eV. It narrows r²SCAN's band gap by 0.09 eV, and the same change turns the 0.29 eV in HSE06 into 0.20 eV.", "Averaged over polarisations, absorption reaches 1 per μm (10⁴ cm⁻¹) at 0.21 eV, which is 0.01 eV above the band gap of 0.20 eV, and 10 per μm at 0.74 eV. At 589 nm (2.10 eV) it is 105 per μm.", "The polarisations' onsets lie close together: their spread, from where one reaches 1 per μm to where all do, is 0.04 eV.", "Up to 7 eV, the mean ε₂, smoothed by 0.1 eV, has a peak of 54 at 1.6 eV.", "With the ions held, the mean permittivity is 48.48 in the static limit, for a long-wave index of 6.96 and a birefringence of 0.209. At 589 nm the mean refractive index is 3.65 (3.93 along a, 3.46 along b and 3.56 along c), with a birefringence of 0.469. That photon's energy lies above the direct gap, so the index there is the real part of a complex one, and can change fast with the wavelength. The mean index doesn't rise from 656 nm to 486, where it is 4.59 and 2.50, so it has no Abbe number.", "Sunlight (AM1.5G) offers 69.0 mA/cm² above the band gap of 0.20 eV, of which a film 500 nm thick on a mirror, with no reflection at its front, absorbs 68.8. With only the radiative loss of a perfect absorber with that gap, the film's efficiency would be 1.4%.", "Without the coupling, by the same functional and shift, absorption would reach 1 per μm at 0.33 eV, which is 0.04 eV above its band gap of 0.29 eV; the spread between polarisations would be 0.09 eV; at 589 nm the absorption would be 101 per μm and the index 3.91; the film's efficiency would be 4.4%.", "The coupling could be strong enough here to have inverted the bands, which this crystal's symmetry wouldn't show. If it has, this isn't an ordinary insulator's spectrum. With the coupling the unshifted direct gap is under 0.15 eV. In this sum one k-point at so narrow a gap stands for its whole cell of the mesh, or is missed, so the absorption near the edge and the permittivity can be out several times over.", "The remaining notes are on the crystal's structure and ground state.", "Another structure of this formula, one from Alexandria in space group R-3m, lies 10 meV per atom below the crystal.", "In r²SCAN+rVV10, a gap as narrow as this crystal's is often half the real one, or less."], "on_the_method": {"known_error": "Our tests don't cover a spectrum that fails its checks."}}, "run_times": {"this_property": ["r²SCAN single point, 2 runs (16 atoms): 16 s (18 k-points) and 39 s (72 k-points) on 4 vCPUs (AMD EPYC).", "r²SCAN single point with band energies, 2 runs (16 atoms, 48 k-points): 12 s (bands at 20 k-points) and 29 s (bands at 70 k-points) on 16 vCPUs (AMD EPYC).", "r²SCAN single point with band energies, 3 runs (16 atoms, 48 k-points): from 27 s (bands at 4 k-points) to 32 s (bands at 10 k-points) on 4 vCPUs (AMD EPYC), summing to 91 s.", "HSE06 single point with band energies, 3 runs (16 atoms, 54 k-points): from 35 s (bands at 4 k-points) to 87 s (bands at 17 k-points) on 32 vCPUs (AMD EPYC), summing to 3.3 min.", "r²SCAN+SOC single point with band energies (16 atoms, 36 k-points, with a search for the band edges over many further k-points): 49 s on 16 vCPUs (AMD EPYC).", "r²SCAN+SOC ground state and band symmetries (16 atoms, 32 k-points): 3.2 min on 16 vCPUs (AMD EPYC).", "r²SCAN+SOC single point with independent-particle optics (16 atoms, 108 k-points, 864-point k-mesh for the optics, 392 bands): 15 min on 16 vCPUs (AMD EPYC).", "r²SCAN single point with independent-particle optics (16 atoms, 108 k-points, 864-point k-mesh for the optics, 196 bands): 2.2 min on 16 vCPUs (AMD EPYC).", "r²SCAN single point with independent-particle optics (16 atoms, 64 k-points, 196 bands, k·p interpolation between the k-points): 2.4 min on 4 vCPUs (AMD EPYC).", "Together these used 7.9 vCPU-hours."]}}